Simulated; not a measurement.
{"formula": "YCuSnTe3", "space_group": "Cmcm", "property": "relaxed structure and formation energy", "method": {"name": "r²SCAN+rVV10", "program": "our DFT code"}, "notes": ["A learned potential took the relaxation's first steps, and DFT finished it. No distortion of lower symmetry was looked for, except any that an order of spins or orbitals brings, so the crystal may be unstable against one.", "The values with spin–orbit coupling rest on a further run, with no atom moved. All the others leave it out. In our tests on six compounds, our DFT code and VASP differed by 0.01 eV per atom on average in the coupling's effect on the formation energy.", "The hull is built from a list of measured and predicted phases of these elements, in the same method. Most of those were relaxed by a learned potential and then loosely by DFT, which in a few left the potential's cell as it was.", "In our tests the cohesive energies of 22 transition metals missed by 0.4 eV per atom on average, and a compound carries its elements' errors in proportion.", "A label such as Te1 counts that element's sites, in the structure's order.", "The formation energy is relative to hcp Y (ferromagnetic in r²SCAN+rVV10, unlike the real metal; the moments lower that metal by about 40 meV per Y atom), fcc Cu, grey Sn and trigonal Te.", "Our list of phases has no other structure of this formula, so none was compared.", "r²SCAN+rVV10 puts Cu's and Ag's filled d levels too high, so such a compound's gap is typically 0.6 to 1.1 eV too narrow, and can close.", "With spin–orbit coupling a gap in r²SCAN+rVV10 is usually too narrow, so it needn't be nearer the real one than the gap without."], "caution": "Some of these results are doubtful; see the notes after them.", "structure": {"cell": {"a": 4.231, "b": 14.328, "c": 11.134}, "sites": [["Y", "4a", 0, 0, 0], ["Cu", "4c", 0, 0.4721, 0.25], ["Sn", "4c", 0, 0.7654, 0.25], ["Te", "4c", 0, 0.0857, 0.25], ["Te", "8f", 0, 0.3547, 0.0683]], "relaxed_in": "r²SCAN+rVV10", "before_relaxation": {"source": "a calculated one from the Open Quantum Materials Database", "space_group": "Cmcm", "cell": {"a": 4.245, "b": 14.475, "c": 11.168}, "sites": [["Y", "4a", 0, 0, 0], ["Cu", "4c", 0, 0.4696, 0.25], ["Sn", "4c", 0, 0.7631, 0.25], ["Te", "4c", 0, 0.085, 0.25], ["Te", "8f", 0, 0.3537, 0.0662]]}}, "values": {"formation_energy_eV_per_atom": -0.766, "energy_above_hull_meV_per_atom": 49, "cohesive_energy_eV_per_atom": 4.01, "band_gap_eV": 0.54, "gap_is_direct": false, "least_direct_gap_eV": 1.05, "density_g_per_cm3": 6.44, "volume_Å3_per_atom": 28.12, "magnetic_order": "none", "formation_energy_with_spin_orbit_eV_per_atom": -0.755, "band_gap_with_spin_orbit_eV": 0.42, "least_direct_gap_with_spin_orbit_eV": 0.95, "dimensions_of_bonding": 3, "is_polar": false, "nearest_neighbours_Å": {"Cu–Te": 2.63, "Y–Te": 3.04, "Sn–Te": 3.19}, "neighbours": {"Y": "6 Te (2 at 3.04 and 4 at 3.06 Å) and 4 Cu at 3.52 Å [YTe₆ octahedron]", "Cu": "4 Te (2 at 2.63 and 2 at 2.67 Å) and 4 Y at 3.52 Å [CuTe₄ tetrahedron, angles 101 to 113°]", "Sn": "6 Te (4 at 3.19 and 2 at 3.33 Å) [SnTe₆ trigonal prism; 2 more Te at 3.94 Å]", "Te1": "2 Cu at 2.67 Å (105° apart), 2 Y at 3.04 Å and 2 Sn at 3.33 Å", "Te2": "1 Cu at 2.63 Å, 2 Y at 3.06 Å and 2 Sn at 3.19 Å"}, "shortest_distances_of_other_pairs_Å": {"Cu–Sn": 3.64}, "lowest_mixture_of_other_formulas": [{"formula": "Y2Te3", "space_group": "Fddd", "share_of_atoms": 0.417, "formation_energy_eV_per_atom": -1.685, "structure_is_from": "the Materials Project"}, {"formula": "SnTe", "space_group": "Fm-3m", "share_of_atoms": 0.267, "formation_energy_eV_per_atom": -0.283, "structure_is_from": "the Materials Project"}, {"formula": "Cu5Sn2Te7", "space_group": "C2", "share_of_atoms": 0.233, "formation_energy_eV_per_atom": -0.16, "structure_is_from": "the Materials Project"}, {"formula": "Cu", "share_of_atoms": 0.083}], "energy_above_that_mixture_meV_per_atom": 49}, "notes_on_the_results": {"notes": ["With a gap as narrow as this crystal's, r²SCAN+rVV10 can put the wrong valley lowest, as it does in Ge.", "Through its 6 Te, Y shares edges with 2 Y, 4 Cu and 2 Sn, and corners with 2 Y (Y–Te–Y 132°) and 8 Sn. Through its 4 Te, Cu shares edges with 4 Y and 3 Sn, and corners with 2 Cu (Cu–Te–Cu 105°) and 2 Sn. Through its 6 Te, Sn shares faces with 2 Sn, edges with 2 Y and 3 Cu, and corners with 8 Y and 2 Cu.", "No moments survive from a start with parallel spins.", "The band gap is indirect, from the zone-boundary point k = (0, 1, 0) to the zone-boundary point k = (0.5, 0.5, 0). The least direct gap lies at the zone-boundary point k = (0, 1, 0). Here k is in the reciprocal axes of the conventional cell."], "on_the_method": {"known_error": "On compounds with a large volume per atom in our tests, it missed measured formation enthalpies by 0.06 eV per atom and volumes by 1.7% on average. Its competing phases and elements may have used any of our builds. Put on one zero, their energies agreed within 0.13 meV per atom in nine of ten, but about one magnetic run in fifty ended in another state."}}, "run_times": {"relaxation_and_ground_state": ["The learned potential PET-MAD, first guess at the structure, which DFT may not use (12 atoms): 12 s on 4 vCPUs (AMD EPYC).", "Our DFT code, r²SCAN+rVV10 single point, 3 runs (12 atoms): from 13 s (48 k-points) to 25 s (160 k-points) on 4 vCPUs (AMD EPYC), summing to 56 s.", "Our DFT code, r²SCAN+rVV10 relaxation, 2 runs (12 atoms): 10 s (108 k-points, 2 steps) and 13 s (81 k-points, 7 steps) on 16 vCPUs (AMD EPYC).", "Our DFT code, r²SCAN+rVV10 single point with band energies, 2 runs (12 atoms, 80 k-points): 9 s (bands at 36 k-points) and 18 s (bands at 101 k-points) on 16 vCPUs (AMD EPYC).", "Our DFT code, r²SCAN+rVV10 single point with band energies (12 atoms, 80 k-points, bands at 15 k-points): 23 s on 4 vCPUs (AMD EPYC).", "Our DFT code, r²SCAN+rVV10+SOC single point with band energies, 2 runs (12 atoms, 48 k-points): 15 s (bands at 12 k-points) and 16 s (with a search for the band edges over many further k-points) on 16 vCPUs (AMD EPYC).", "Together these used 28 vCPU-minutes."]}}